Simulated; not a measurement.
{"formula": "Sc2AgAl2", "space_group": "P4/mbm", "property": "plasma frequency and Fermi velocity", "method": {"name": "r²SCAN", "program": "The DFT code and BoltzTraP2 26.3.1", "known_error": "In our tests on 28 metals, its plasma frequencies missed the measured ones by 13% in the median and were mostly too high, most of all in the magnets Fe and FeSn, at 1.7 and 2.6 times the measured."}, "notes": ["BoltzTraP2 interpolated the bands from 693 irreducible k-points. The sums over the Fermi surface are at 300 K, without spin–orbit coupling. The plasma frequency is Drude's, unscreened. All electrons are taken to have one mean free path λ, which isn't calculated. Correlations that make electrons heavier are left out."], "structure": {"cell": {"a": 6.733, "c": 4.326}, "sites": [["Sc", "4g", 0.1651, 0.6651, 0], ["Ag", "2b", 0, 0, 0.5], ["Al", "4h", 0.3636, 0.8636, 0.5]], "relaxed_in": "r²SCAN", "starting_structure": "a calculated one from the Alexandria database"}, "values": {"plasma_frequency_eV": 3.23, "rms_fermi_velocity_1e5_m_per_s": 3.38, "resistivity_times_mean_free_path_1e-16_ohm_m2": 17.2, "lowest_plasma_frequency_eV": 2.94, "highest_plasma_frequency_eV": 3.76, "resistivity_times_mean_free_path_along_best_axis_1e-16_ohm_m2": 13.3, "resistivity_times_mean_free_path_along_worst_axis_1e-16_ohm_m2": 20.1}, "ground_state": {"method": "r²SCAN", "program": "dft", "energy_above_hull_meV_per_atom": 49, "magnetic_order": "none"}, "notes_on_the_results": {"notes": ["The plasma frequency is 2.94 eV in the ab plane and 3.76 along c, with a root mean square of 3.23. On their own k-mesh, these sums have 0.69 states per eV and atom at the Fermi level.", "The resistivity times λ is 20.1 × 10⁻¹⁶ Ω m² in the ab plane and 13.3 along c, with a harmonic mean of 17.2."]}, "run_times": {"this_property": ["r²SCAN single point with band energies (10 atoms, 216 k-points, bands at 48 k-points): 19 s on 4 vCPUs (AMD EPYC).", "r²SCAN single point with band energies, 6 runs (10 atoms, 216 k-points): from 6 s (bands at 115 k-points) to 18 s (bands at 693 k-points) on 16 vCPUs (AMD EPYC), summing to 71 s.", "BoltzTraP2, band interpolation and Boltzmann transport, 4 runs (10 atoms): from 3 s (9 bands, 48 irreducible k-points) to 10 s (10 bands, 693 irreducible k-points) on 4 vCPUs (AMD EPYC), summing to 22 s.", "Together these used 22 vCPU-minutes."]}}